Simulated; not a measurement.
{"formula": "YAuO", "space_group": "P4/nmm", "property": "plasma frequency and Fermi velocity", "method": {"name": "r²SCAN", "program": "The DFT code and BoltzTraP2 26.3.1", "known_error": "In our tests on 28 metals, its plasma frequencies missed the measured ones by 13% in the median and were mostly too high, most of all in the magnets Fe and FeSn, at 1.7 and 2.6 times the measured."}, "caution": "Some of these results are doubtful; see the notes after them.", "structure": {"origin_choice": 2, "cell": {"a": 3.85, "c": 7.203}, "sites": [["Y", "2c", 0.25, 0.25, 0.1542], ["Au", "2c", 0.25, 0.25, 0.5792], ["O", "2a", 0.75, 0.25, 0]], "relaxed_in": "r²SCAN", "starting_structure": "a calculated one from the Alexandria database"}, "values": {"plasma_frequency_eV": null, "rms_fermi_velocity_1e5_m_per_s": null, "resistivity_times_mean_free_path_1e-16_ohm_m2": null}, "ground_state": {"method": "r²SCAN", "program": "dft", "energy_above_hull_meV_per_atom": 49, "magnetic_order": "none"}, "notes_on_the_results": {"notes": ["The sums over the Fermi surface are at 300 K, without spin–orbit coupling. The plasma frequency is Drude's, unscreened. All electrons are taken to have one mean free path λ, which isn't calculated. Correlations that make electrons heavier are left out. The figures below failed a check, so they are only a guide, and aren't given as values.", "The plasma frequency is 2.04 eV in the ab plane and 0.36 along c, with a root mean square of 1.68. The root-mean-square velocity is 6.29 × 10⁵ m/s. On their own k-mesh, these sums have 0.049 states per eV and atom at the Fermi level.", "The resistivity times λ is 95.6 × 10⁻¹⁶ Ω m² in the ab plane and 1000 along c, with a harmonic mean of 137. A product of over 999 isn't given as a value, since it is only rough, and the k-mesh's noise can make it far too low.", "These figures fail our check of the slopes at some points, where the interpolated ones are about 10% too shallow.", "The remaining notes are on the crystal's structure and ground state.", "The ground state's bands, in r²SCAN, touch or overlap only slightly, and that functional can close a real gap."]}, "run_times": {"this_property": ["r²SCAN single point with band energies, 7 runs (6 atoms, 392 k-points): from 10 s (bands at 75 k-points) to 16 s (bands at 320 k-points) on 4 vCPUs (AMD EPYC), summing to 93 s.", "r²SCAN single point with band energies, 9 runs (6 atoms, 392 k-points): from 7 s (bands at 450 k-points) to 14 s (bands at 1,732 k-points) on 16 vCPUs (AMD EPYC), summing to 1.8 min.", "BoltzTraP2, band interpolation and Boltzmann transport, 4 runs (6 atoms, 4 bands): from 8 s (75 irreducible k-points) to 18 s (1,183 irreducible k-points) on 4 vCPUs (AMD EPYC), summing to 46 s.", "BoltzTraP2, band interpolation and Boltzmann transport, 2 runs (6 atoms, 4 bands): 70 s (3,240 irreducible k-points) and 6.6 min (8,658 irreducible k-points) on 32 vCPUs (AMD EPYC).", "Together these used 4.8 vCPU-hours."]}}